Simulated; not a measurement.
{"formula": "YbB6", "space_group": "Pm-3m", "property": "surface energy and work function", "of": {"face": "(1 0 0)", "termination": "half a plane of Yb, with B at 0.82 Å beneath it as cut"}, "method": {"name": "r²SCAN on a slab", "program": "dft", "known_error": "In our r²SCAN tests, work functions were 0.2 eV too low on average and up to 0.7 (37 faces of 16 crystals), and five elements' mean surface energies within 21% of measurement; compounds' are untested."}, "notes": ["The surface stress is rough: in our test on one face of a metal, it went from 0.8 to 1.9 N/m with the mesh and the thickness.", "The cut leaves half of one plane on each side, and a face that ends in a whole plane can have very different values.", "The cut breaks 71.0 Yb–B (3.02 Å) and 5.9 B–B (1.65 Å) bonds per nm², for the two new faces together.", "The slab is bare and stoichiometric. A learned potential (PET-OMat) chose its cut and starting positions, from which r²SCAN relaxed it, with its middle held. A reconstruction may have been missed, and no other thickness was tried.", "The values leave out spin–orbit coupling.", "The remaining notes are on the crystal's structure and ground state.", "r²SCAN binds trivalent Yb too weakly, by about 0.6 eV for each Yb atom beyond its usual error, and divalent YbCl₂ by 0.4, in our tests against measurement. It also puts Yb's filled 4f levels too high, which narrows the gap of a compound of divalent Yb or closes it."], "structure": {"cell": {"a": 4.111}, "sites": [["Yb", "1a", 0, 0, 0], ["B", "6f", 0.2006, 0.5, 0.5]], "relaxed_in": "r²SCAN", "starting_structure": "a calculated one from the Materials Project", "slab": {"atoms": 56, "thickness_A": 16.4, "surface_cell": {"a": 4.11, "b": 8.22, "gamma": 90.0}}}, "values": {"surface_energy_J_per_m2": 2.61, "work_function_eV": 4.18, "tensile_surface_stress_averaged_over_directions_N_per_m": -0.3, "outer_atoms_move_out_from_slab_middle_A": {"Yb": -0.5}}, "measured": ["Measured on YbB6 (Pm-3m): work function 3.1 eV (thermionic emission).", "Measured on YbB6 (Pm-3m): work function 3.13 eV (Richardson constant 2.5 A/cm2K2).", "Measured on YbB6 (Pm-3m): work function 3.13 eV (thermionic)."], "ground_state": {"method": "r²SCAN", "program": "dft", "energy_above_hull_meV_per_atom": 0, "magnetic_order": "none"}, "notes_on_the_results": {"notes": ["The remaining notes are on the crystal's structure and ground state.", "Spin–orbit coupling takes the ground state's density of states at the Fermi level from 0.25 to 0.50 per eV per atom."]}, "run_times": {"this_property": ["The learned potential PET-OMat, first guess at the structure, which DFT may not use (7 atoms): 9 s on 4 vCPUs (AMD EPYC).", "The learned potential PET-OMat, screening and relaxations of candidate slabs, 3 runs (at most 112 atoms): from 91 s (1 face) to 6.3 min (7 faces) on 16 vCPUs, summing to 11 min.", "r²SCAN relaxation in a fixed cell, 4 runs (cell with vacuum): from 21 s (35 atoms, 49 k-points, 5 steps) to 47 s (56 atoms, 45 k-points, 7 steps) on 16 vCPUs (Intel Xeon), summing to 2.3 min.", "r²SCAN single point, 6 runs: from 17 s (14 atoms, 1,568 k-points) to 75 s (56 atoms, 98 k-points, cell with vacuum) on 16 vCPUs (Intel Xeon), summing to 3.6 min.", "r²SCAN single point, 2 runs (7 atoms): 27 s (2,800 k-points) and 57 s (3,220 k-points) on 4 vCPUs (Intel Xeon).", "Together these used 4.7 vCPU-hours.", "These runs were for 4 cuts of its faces together."]}}